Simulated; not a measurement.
{"formula": "ZrNiPt2", "space_group": "I4/mmm", "property": "optical response and colour of a metal", "method": {"name": "r²SCAN", "program": "dft", "known_error": "In our tests on 21 metals, its reflectance near 633 nm missed the measured one by 4 percentage points in the median, but by 19 to 28 in copper, TiN and AuAl₂, and in an earlier test by 38 in VN."}, "notes": ["The spectrum is that of independent particles, without local fields or spin–orbit coupling. The free electrons' damping isn't calculated, but taken as 0.1 eV. The transitions between bands are smeared by 0.1 eV, and their lifetimes, which would smooth peaks and dips, are left out.", "A reflectance is a flat surface's at normal incidence, and the colour is that of its mirror reflection in daylight. They and ε are means over polarisations. The film is free-standing and has that mean ε, and the sunlight is AM1.5G. The sphere is far smaller than the wavelength, and a value for a range is a mean over photon energy. The dip is the lowest clear local minimum from 390 to 750 nm, and its place is only rough.", "The lowest plasmon is taken as the first energy at which ε₁ rises through zero with an ε₂ under 2, or under 5 if that zero is sharp. The strongest peak of energy loss can lie far higher. Over 8 eV ε₁ often grazes zero, so the plasmon can be many eV wide, and another zero could have counted. Its energy hasn't been tested against measurement."], "structure": {"cell": {"a": 3.929, "c": 7.951}, "sites": [["Zr", "2a", 0, 0, 0], ["Ni", "2b", 0, 0, 0.5], ["Pt", "4d", 0, 0.5, 0.25]], "relaxed_in": "r²SCAN", "starting_structure": "a calculated one from the Alexandria database"}, "values": {"unscreened_plasma_energy_of_free_electrons_eV": 4.12, "polarisation_of_plasmon_and_onset": "none, as they are those of the mean ε", "lowest_plasmon_eV": 13.45, "interband_onset_eV": null, "reflectance_percent": {"450 nm": 55, "550 nm": 50, "633 nm": 48, "650 nm": 48}, "permittivity_at_633_nm": {"ε1": 11, "ε2": 19}, "dip_in_reflectance": {"wavelength_nm": 660, "reflectance_percent": 48}, "interband_ε2": {"0.5 eV": 43, "0.75 eV": 34, "1 eV": 28, "1.25 eV": 26, "1.5 eV": 22, "2 eV": 19, "3 eV": 26, "5 eV": 9.8}, "colour_CIELAB": {"L*": 76, "a*": 0, "b*": -5, "C*": 5}, "sunlight_absorbed_by_an_opaque_piece_percent": 45, "daylight_through_a_10_nm_film_percent": 19, "width_of_hyperbolic_range_eV": 0.0, "absorption_of_a_small_sphere_in_water_um2_per_um3": {"400 to 700 nm": 8.5, "700 to 1350 nm": 5.0}, "mean_interband_ε2_from_800_to_2500_nm": 30}, "ground_state": {"method": "r²SCAN", "program": "dft", "energy_above_hull_meV_per_atom": 63, "magnetic_order": "none"}, "notes_on_the_results": {"notes": ["The mean ε₁ first rises through zero at 0.90 eV, but with an ε₂ of 33 that is too damped to count as a plasmon. The lowest zero that is sharp, or has little loss, is the plasmon at 13.45 eV.", "Up to 8 eV, the mean ε₂ of the transitions between bands has a local peak of 30 at 2.8 eV. It is already over 1 at 0.3 eV, the lowest energy that is looked at, so no onset is given. A clear window, in which it stays under 1 just above the plasmon, is looked for only where the plasmon lies under 5 eV.", "The absorption of a small sphere of it in water has no strong, clear peak between 0.5 and 5 eV, but rises to 55 μm² per μm³ by 5 eV. The sphere's plasmon needs ε₁ near −3.5 and a small ε₂.", "From 2.89 eV to 3.76 eV, ε₁ is negative for one polarisation and positive for another, and that is the widest of several such stretches. But to count as hyperbolic it has to be larger in size than ε₂ in both, and no such range is 0.05 eV wide. Within that stretch it comes nearest at 3.24 eV, where ε is −8.1 + 22i across c and 11 + 16i along c.", "The remaining notes are on the crystal's structure and ground state.", "The crystal lies 63 meV per atom above another structure of this formula, one from our own calculations in space group Cmcm."]}, "run_times": {"this_property": ["r²SCAN single point with independent-particle optics (4 atoms, 972 k-points, 486-point k-mesh for the optics, 74 bands, k·p interpolation between the k-points): 51 s on 4 vCPUs (Intel Xeon)."]}}